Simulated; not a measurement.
{"formula": "BaNb4O11", "space_group": "P6_322", "property": "spin–orbit splittings at the band edges", "method": {"name": "r²SCAN with spin–orbit coupling", "program": "dft", "known_error": "In our tests on 11 semiconductors with no atom heavier than tellurium, r²SCAN's split-off energies were typically 5% under the measured ones (in Carrier and Wei, arXiv:cond-mat/0403409), while its gaps are usually too narrow, and its spin splittings have had only one test against measurement (Sakano et al., arXiv:1205.3005)."}, "notes": ["The bands, and so the gap, were made self-consistent with spin–orbit coupling, with no atom moved.", "Coordinates of k are in the reciprocal axes of the conventional cell.", "The remaining notes are on the crystal's structure and ground state.", "In a wide-gap oxide of Ti, V, Nb, Ta, Mo or W, the gap in r²SCAN is typically 0 to 15% below the measured edge of absorption, by our tests."], "structure": {"cell": {"a": 6.335, "c": 12.458}, "sites": [["Ba", "2c", "1/3", "2/3", 0.25], ["Nb", "2d", "1/3", "2/3", 0.75], ["Nb", "6g", 0.6474, 0, 0], ["O", "4f", "1/3", "2/3", 0.0329], ["O", "6g", 0.2405, 0, 0], ["O", "12i", 0.0716, 0.437, 0.6519]], "relaxed_in": "r²SCAN", "starting_structure": "a calculated one from the Materials Project"}, "values": {"r²SCAN_gap_without_the_coupling_eV": 3.18, "r²SCAN_gap_with_the_coupling_eV": 3.12, "valence_top_at": "A", "conduction_bottom_at": "near k = (0.33, 0.33, 0.12)", "valence_spin_splitting_meV": 0, "valence_spin_splitting_coefficient_α_eV_Å": 0.06, "conduction_spin_splitting_meV": 61}, "ground_state": {"method": "r²SCAN", "program": "dft", "energy_above_hull_meV_per_atom": 22, "magnetic_order": "none"}, "notes_on_the_results": {"notes": ["Without the coupling, neither edge is a threefold level that lies clear of the other bands, so no split-off energy is given.", "Spins at the valence edge: the band's two branches lie within 1 meV of each other. Near A they part by 2αk, with a linear coefficient α of 0.06 eV Å along [0 0 1] and next to nothing across it. The spins keep mostly to one axis, along [0 0 1]. Their component along it makes up 100% of their squared length, with each direction of k weighted by its splitting squared. By the same measure, Rashba's pattern makes up 0%.", "Spins at the conduction edge: the band's two branches lie 61 meV apart, with their spins along [0 0 1]. The edge is a valley away from the k-points at which time reversal makes them meet, so it has no linear coefficient. Of such points the band comes nearest to the edge at M, 101 meV higher, near which its branches part by 2αk, with α of 0.30 eV Å along [0 0 1], 0.06 along [0 1 0], and next to nothing at right angles to both."]}, "run_times": {"this_property": ["r²SCAN+SOC single point with band energies (32 atoms, 32 k-points, with a search for the band edges over many further k-points): 1.9 min on 16 vCPUs (AMD EPYC)."]}}